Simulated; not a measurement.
{"formula": "Sb3O7F", "space_group": "Cmmm", "property": "spin–orbit splittings at the band edges", "method": {"name": "r²SCAN with spin–orbit coupling", "program": "dft", "known_error": "In our tests on 11 semiconductors with no atom heavier than tellurium, r²SCAN's split-off energies were typically 5% under the measured ones (in Carrier and Wei, arXiv:cond-mat/0403409), while its gaps are usually too narrow, and its spin splittings have had only one test against measurement (Sakano et al., arXiv:1205.3005)."}, "notes": ["The bands, and so the gap, were made self-consistent with spin–orbit coupling, with no atom moved.", "The crystal has an inversion, which with time reversal keeps every level twofold, so no band's spins are split.", "Coordinates of k are in the reciprocal axes of the conventional cell."], "caution": "The crystal's structure or ground state is in some doubt; see the notes after the results.", "structure": {"cell": {"a": 6.398, "b": 10.831, "c": 3.777}, "sites": [["Sb", "2a", 0, 0, 0], ["Sb", "4i", 0, 0.3041, 0], ["O", "2d", 0, 0, 0.5], ["O", "4j", 0, 0.3184, 0.5], ["O", "8p", 0.1907, 0.1465, 0], ["F", "2b", 0.5, 0, 0]], "relaxed_in": "r²SCAN", "starting_structure": "a calculated one from the Materials Project"}, "values": {"r²SCAN_gap_without_the_coupling_eV": 0.08, "r²SCAN_gap_with_the_coupling_eV": 0.09, "valence_top_at": "near k = (0.33, 0, 0.5)", "conduction_bottom_at": "Γ", "valence_spin_splitting_meV": 0, "valence_spin_splitting_coefficient_α_eV_Å": 0, "conduction_spin_splitting_meV": 0, "conduction_spin_splitting_coefficient_α_eV_Å": 0}, "ground_state": {"method": "r²SCAN", "program": "dft", "energy_above_hull_meV_per_atom": 39, "magnetic_order": "none"}, "notes_on_the_results": {"notes": ["Without the coupling, neither edge is a threefold level that lies clear of the other bands, so no split-off energy is given.", "The remaining notes are on the crystal's structure and ground state.", "In r²SCAN, a gap as narrow as this crystal's is often half the real one, or less."]}, "run_times": {"this_property": ["r²SCAN+SOC single point with band energies (11 atoms, 224 k-points, with a search for the band edges over many further k-points): 12 s on 16 vCPUs (AMD EPYC)."]}}